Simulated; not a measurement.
{"formula": "SrAgAs", "space_group": "P6_3/mmc", "property": "electronic permittivity and Born charges", "method": {"name": "HSE06 perturbation theory, with the ions held, on the structure from r²SCAN", "program": "dft", "known_error": "In our tests of HSE06 on 19 crystals without moments, the electronic permittivity was typically 2% from the measured one, and at worst 35% too low."}, "notes": ["The indices and the reflectance, at normal incidence, hold well below the gap and above the vibrations, and the polarisability is by Clausius and Mossotti's relation. A single permittivity is a mean over directions, and the single index and the reflectance follow from the mean electronic permittivity. The principal indices are listed lowest first, and the birefringence is their spread.", "Tensors have x along a and y in the plane of a and b, and a Born tensor is that of the atom at its site's listed position, with a row for each direction of the field.", "The structure's stability wasn't tested in HSE06."], "caution": "Some of these results are doubtful; see the notes after them.", "structure": {"cell": {"a": 4.537, "c": 8.379}, "sites": [["Sr", "2a", 0, 0, 0], ["Ag", "2c", "1/3", "2/3", 0.25], ["As", "2d", "1/3", "2/3", 0.75]], "relaxed_in": "r²SCAN", "starting_structure": "a measured one from the Crystallography Open Database"}, "values": {"electronic_permittivity": 12.1, "refractive_index": 3.48, "principal_refractive_indices": [2.896, 3.739, 3.739], "birefringence": 0.843, "reflectance_below_the_gap": 0.306, "electronic_polarisability_Å3_per_formula_unit": 14.0, "electronic_permittivity_tensor": [[14.0, 0, 0], [0, 14.0, 0], [0, 0, 8.39]], "born_charges_e": [{"site": "Sr", "mean": 2.47, "tensor": [[2.34, 0, 0], [0, 2.34, 0], [0, 0, 2.75]]}, {"site": "Ag", "mean": 0.8, "tensor": [[1.19, 0, 0], [0, 1.19, 0], [0, 0, 0.03]]}, {"site": "As", "mean": -3.28, "tensor": [[-3.53, 0, 0], [0, -3.53, 0], [0, 0, -2.77]]}]}, "ground_state": {"method": "r²SCAN", "program": "dft", "energy_above_hull_meV_per_atom": 0, "magnetic_order": "none"}, "notes_on_the_results": {"notes": ["Where the gap without exact exchange is narrow or closed, as it is here, HSE06's electronic permittivity can be far off.", "The remaining notes are on the crystal's structure and ground state.", "Learned potentials relaxed some other structures of this formula and put them higher, and DFT didn't calculate them, so one may still be lower.", "In r²SCAN, a gap as narrow as this crystal's is often half the real one, or less."]}, "run_times": {"this_property": ["HSE06 single point (6 atoms, 75 k-points): 20 s on 16 vCPUs (Intel Xeon).", "HSE06 DFPT permittivity and Born charges with their ground state (6 atoms, 75 k-points, 1,296-point non-uniform k-mesh for the field's response in a reduced basis, 18-point k-mesh for the exact exchange in that response): 9.0 min on 16 vCPUs (AMD EPYC).", "HSE06 DFPT permittivity and Born charges with their ground state (6 atoms, 320 k-points, 1,176-point non-uniform k-mesh for the field's response in a reduced basis, 18-point k-mesh for the exact exchange in that response): 9.7 min on 32 vCPUs (AMD EPYC).", "Together these used 7.7 vCPU-hours."]}}